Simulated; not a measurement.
{"formula": "Hf4IrAg", "space_group": "P4/mmm", "property": "orbital make-up of the electronic states", "method": {"name": "r²SCAN, with Löwdin's projections of the states", "program": "our DFT code", "known_error": "In our tests on 61 crystals, our DFT code and VASP agreed within 0.05 eV on a centre and 1 point on a share nine times in ten, but another choice of orbitals often changes a share by 10 to 60% of itself, and typically moves a centre by 0.1 eV, or by 0.3 for an early metal's d and 0.7 for a metal's p."}, "notes": ["Our DFT code projects the states on free atoms' orbitals, made orthogonal by Löwdin's method, and our own script averages over energy, so counts and shares are approximate.", "A shell's centre is the mean energy of the middle 80% of its filled states, over all its element's atoms, and its marks are the means around their 10% and 90% points. Its count includes its share of the bonds, so a formally empty shell has one too.", "Energies are from the Fermi level, and states are counted down to −12 eV, or −17 for Hf 5d. A shell may have gaps between its marks, so its centre is a mean and needn't be a level. Weight in a distant band can pull a mark far out, and the centre too.", "Densities of states are of both spins, and are converged to about 5%, except beside narrow peaks and in dips. Those at the Fermi level are averaged over about 0.1 eV, so beside a steep edge they take in its tail.", "The rest of the states lies in shells that aren't named, such as most elements' outer s, or in no orbital, as between the atoms. Most metals' empty p shells aren't projected on, so their neighbours' counts and shares take in part of that weight.", "These states are calculated without spin–orbit coupling, which would split Hf 5d and Ir 5d."], "values": {"filled_shells": {"Hf 5d": {"electrons_per_atom": 3.0, "centre_eV": -1.92, "lower_mark_eV": -4.8, "upper_mark_eV": -0.5}, "Ir 5d": {"electrons_per_atom": 8.0, "centre_eV": -3.5, "lower_mark_eV": -4.8, "upper_mark_eV": -1.6}, "Ag 4d": {"electrons_per_atom": 9.7, "centre_eV": -5.4, "lower_mark_eV": -5.9, "upper_mark_eV": -4.4}}, "states_at_the_fermi_level_per_eV_per_atom": 0.51, "mean_states_per_eV_per_atom_in_ranges_from_the_fermi_level": {"−1.5 to 0 eV": 0.91, "−0.3 to 0 eV": 0.48, "0 to 0.3 eV": 0.52, "0 to 1.5 eV": 0.65}, "shares_at_the_fermi_level_percent": {"Hf 5d": 56, "Ir 5d": 20, "Ag 4d": 2, "the rest": 22}, "states_at_the_fermi_level_per_eV_per_atom_of_its_element": {"Hf 5d": 0.43, "Ir 5d": 0.63, "Ag 4d": 0.05}}, "structure": {"cell": {"a": 3.232, "c": 11.274}, "sites": [["Hf", "2g", 0, 0, 0.3277], ["Hf", "2h", 0.5, 0.5, 0.1479], ["Ir", "1a", 0, 0, 0], ["Ag", "1d", 0.5, 0.5, 0.5]], "relaxed_in": "r²SCAN", "starting_structure": "a calculated one, made by putting other elements into a structure from the Materials Project or the Crystallography Open Database and relaxing it with the learned potential PET-OMat"}, "ground_state": {"method": "r²SCAN", "program": "our DFT code", "energy_above_hull_meV_per_atom": 53, "magnetic_order": "none"}, "notes_on_the_results": {"notes": ["Within 1.5 eV of the Fermi level the density of states, per eV and atom and averaged over about 0.1 eV, is highest (1.82) at −0.75 eV. It stays above half of that from −1.18 to −0.53 eV. Within 1.5 eV of the Fermi level it is lowest (0.42) at −1.45 eV."]}, "run_times": {"this_property": ["Our DFT code, r²SCAN single point with density of states (6 atoms, 484 k-points, 2,400-point k-mesh for the density of states): 55 s on 4 vCPUs (AMD EPYC)."]}}